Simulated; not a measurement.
{"formula": "Ca3Te2Se", "space_group": "P-3m1", "property": "orbital make-up of the electronic states", "method": {"name": "r²SCAN+rVV10, with Löwdin's projections of the states", "program": "our DFT code", "known_error": "In our tests on 61 crystals, our DFT code and VASP agreed within 0.05 eV on a centre and 1 point on a share nine times in ten, but another choice of orbitals often changes a share by 10 to 60% of itself, and typically moves a centre by 0.1 eV, or by 0.3 for an early metal's d and 0.7 for a metal's p."}, "notes": ["Our DFT code projects the states on free atoms' orbitals, made orthogonal by Löwdin's method, and our own script averages over energy, so counts and shares are approximate.", "A shell's centre is the mean energy of the middle 80% of its filled states, over all its element's atoms, and its marks are the means around their 10% and 90% points. Its count includes its share of the bonds, so a formally empty shell has one too.", "Energies are from the valence-band top, and states are counted down to −17 eV. A shell may have gaps between its marks, so its centre is a mean and needn't be a level. Weight in a distant band can pull a mark far out, and the centre too.", "The shares of the highest filled and the lowest empty state are means over any states that are degenerate with them. Those within 0.3 eV can differ, since a flatter band nearby can outweigh that state.", "The rest of the states lies in shells that aren't named, such as most elements' outer s, or in no orbital, as between the atoms. Most metals' empty p shells aren't projected on, so their neighbours' counts and shares take in part of that weight.", "The empty d shell of Ca is projected on for the shares, and not for the counts.", "The d shell of Ca is wide enough to take in part of the neighbours' states, so its weight in the filled states can be too high.", "These states are calculated without spin–orbit coupling, which would split Se 4p and Te 5p.", "The remaining notes are on the crystal's structure and ground state.", "The gap in r²SCAN+rVV10 is typically 20 to 30% too narrow, by our tests.", "With spin–orbit coupling a gap in r²SCAN+rVV10 is usually too narrow, so it needn't be nearer the real one than the gap without."], "structure": {"cell": {"a": 4.382, "c": 10.756}, "sites": [["Ca", "1a", 0, 0, 0], ["Ca", "2d", "1/3", "2/3", 0.3474], ["Te", "2d", "1/3", "2/3", 0.8266], ["Se", "1b", 0, 0, 0.5]], "relaxed_in": "r²SCAN+rVV10", "starting_structure": "a calculated one from the Open Quantum Materials Database"}, "values": {"filled_shells": {"Te 5s": {"electrons_per_atom": 1.8, "centre_eV": -10.1, "lower_mark_eV": -10.4, "upper_mark_eV": -10.0}, "Te 5p": {"electrons_per_atom": 5.4, "centre_eV": -1.64, "lower_mark_eV": -2.9, "upper_mark_eV": -0.8}, "Se 4p": {"electrons_per_atom": 5.4, "centre_eV": -2.21, "lower_mark_eV": -3.2, "upper_mark_eV": -1.3}}, "shares_within_0.3_eV_of_the_valence_band_top_percent": {"Te 5p": 84, "Ca 3d": 8, "Se 4p": 7, "the rest": 1}, "shares_within_0.3_eV_of_the_conduction_band_bottom_percent": {"Ca 3d": 90, "Te 5p": 1, "Se 4p": 1, "the rest": 8}, "shares_of_the_highest_filled_state_percent": {"Te 5p": 86, "Se 4p": 10, "Ca 3d": 3, "the rest": 1}, "shares_of_the_lowest_empty_state_percent": {"Ca 3d": 93, "the rest": 7}}, "ground_state": {"method": "r²SCAN+rVV10", "program": "our DFT code", "energy_above_hull_meV_per_atom": 18, "magnetic_order": "none"}, "run_times": {"this_property": ["Our DFT code, r²SCAN+rVV10 single point with density of states, 2 runs (6 atoms, 147 k-points, 1,350-point k-mesh for the density of states): 10 s each on 16 vCPUs (AMD EPYC).", "Of these, the runs added for the analysis of the shells (methods run: r²SCAN+rVV10) used 2.7 vCPU-minutes.", "Of these, the runs added for the analysis of the band edges (methods run: r²SCAN+rVV10) used 2.7 vCPU-minutes.", "A calculation may also rest on runs that weren't added for it."]}}